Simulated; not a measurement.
{"title": "SiH₄(g) → SiH₃* + H*, at an atom of a step's edge and the lower terrace's nearest (bare C and bare Si) on otherwise H-covered 4H-SiC(0001) with bilayer steps", "sort": "dissociative adsorption", "process": "epitaxy on 4H-SiC from the vapour, or its doping, pretreatment or contamination", "equation": "SiH₄(g) → SiH₃* + H*", "surface": "H-covered 4H-SiC(0001) with bilayer steps: the face that ends in Si, with a strip of the top bilayer, four zigzag chains wide, that runs along ⟨11-20⟩ and repeats every eight. The slab is two atomic layers thinner between the strips. The site is at the edge that ends in atoms with one dangling bond each. At the other edge, a top atom of Si is bonded to the lower terrace, and one of C bears two H. The terraces are far narrower than an off-axis wafer's, and only one of the polytype's two sorts of bilayer is on top. Each dangling bond bears H, except at the reacting site. The site is an atom of a step's edge and the lower terrace's nearest (C and Si), which are bare. What it costs to uncover a site isn't counted. In the equation, * marks a group on the surface.", "molecules": ["silane"], "series": [{"series": "dissociative adsorption, as the site changes (reaction: SiH₄(g) → SiH₃* + H*; crystal: 4H-SiC; face: (0001) with bilayer steps; cover of the other sites: H)", "what_changes": "the site", "here": "at an atom of a step's edge and the lower terrace's nearest (bare C and bare Si)"}, {"series": "dissociative adsorption, as the reaction changes (crystal: 4H-SiC; face: (0001) with bilayer steps; cover of the other sites: H; at an atom of a step's edge and the lower terrace's nearest (bare C and bare Si))", "what_changes": "the reaction", "here": "SiH₄(g) → SiH₃* + H*"}, {"series": "dissociative adsorption, as the face changes (reaction: SiH₄(g) → SiH₃* + H*; crystal: 4H-SiC; cover of the other sites: H; site: an atom of a step's edge and the lower terrace's nearest)", "what_changes": "the face", "here": "(0001) with bilayer steps, at an atom of a step's edge and the lower terrace's nearest (bare C and bare Si)"}], "method": {"slab": "The slab has 6 atomic layers, and was built at the bulk's r²SCAN+rVV10 lattice constants. Its lowest two layers are held, as is the underside's ending of H. The top's reconstruction and cover were chosen, and weren't tested against others. For this record DFT relaxed all but the 96 held atoms of the slab's 222 (Si₈₀C₈₀H₆₂), in a periodic cell of 12.30 by 21.30 Å at 90° (2.62 nm²) that is 22.5 Å high.", "dft": "Plane-wave PAW DFT in our DFT code, with a cutoff of 510 eV (around which the plane waves fade out), the single k-point (0.25, 0.25), Gaussian smearing of 0.02 eV and a dipole correction. Each gas is one molecule in a box, at the same cutoff. Structures were converged on r²SCAN+rVV10's own forces, to 0.03 eV/Å unless a doubt says otherwise, by our optimiser, in which a learned potential only chooses the next point. Each energy is then a single point with a search for lower electronic states, magnetic ones included. The values in HSE06-D3(BJ), rev-vdW-DF2 and RPBE are such single points on r²SCAN+rVV10's structures, and not those methods' own minima or saddles. RPBE has no dispersion term, so can put a state that dispersion binds, as it does a large adsorbed molecule, far too high. The values on a finer k-mesh are single points on the same structures. VASP 6.6.1 repeated r²SCAN+rVV10's single points, with its own PAW datasets and a cutoff of 600 eV.", "search": "Paths were searched with the potential PET-MAD (PET-MAD-S 1.6, learned from r²SCAN without spin), with D3(BJ) added. From 2 choices of reacting atoms it relaxed 80 poses with the bonds half made, tried to climb from 2 of them to saddles, and drove the bonds from 10 other starts, and found 5 paths, repeats included. The choices were of these sorts: SiH₃ goes to the C atom and H to the Si atom; SiH₃ goes to the Si atom and H to the C atom. DFT puts this surface lowest with opposed spins on its two bare atoms, but the potential knows no spin and searched on the closed shell's structure, so a radical's route could have been missed. One of the lowest paths was then tried in DFT. Each saddle has a negative curvature in DFT, and was followed down on both sides. A lower path, or another reaction altogether, may exist. Any barrier between the gas and the path's start wasn't searched for in DFT.", "zero_point_terms": "They are harmonic, from the vibrations of 15 atoms at and around the reacting bonds, with all the others held. Each is for r²SCAN+rVV10's own states, and needn't suit a method whose value is between others."}, "known_errors": ["This sort of step missed our check against measurements. Against 3 measured activation energies of hydrides' and HCl's sticking on Si(001) and Ge(001), with zero-point terms added and the lowest of our mechanisms for each, r²SCAN+rVV10 was off by 0.33 eV on average (98% of their mean size), and too low in each. On the same structures the error was 0.26 eV (77%) in HSE06-D3(BJ), 0.21 eV (62%) in rev-vdW-DF2, 0.19 eV (57%) in RPBE. An apparent activation energy of sticking is only a rough measure of the saddle's energy from the gas.", "In 94 random steps of this kind, a second search with two to four times the tries found a path more than 0.1 eV lower, or one with no barrier, in 6, where barriers averaged 1.0 eV. Six slower ones hadn't ended, and neither search can find a mechanism that wasn't among its routes.", "On our structures, mostly of non-metals, VASP's single points repeated 133 of r²SCAN+rVV10's barriers to 0.008 eV on average (1% of their mean size), and 159 reaction energies to 0.012 eV (1%). A finer k-mesh moved such values by under 0.01 eV on average (under 1%), and by 0.17 eV at most.", "Energies are electronic ones, extrapolated to no smearing, with no zero-point, thermal or entropy terms and no spin–orbit coupling. They hold for this slab and coverage, and the slab's size wasn't varied for this case."], "reacting_bonds": {"site_and_mechanism": "SiH₃ goes to the C atom and H to the Si atom", "bonds_to_form": ["Si223–C30", "H224–Si50"], "bonds_to_break": ["Si223–H224"]}, "outcome": "One saddle was found on the path.", "values": [{"quantity": "barrier", "definition": "The energy of the saddle less that of the path's start.", "eV": {"r²SCAN+rVV10": 0.14, "HSE06-D3(BJ)": 0.11, "rev-vdW-DF2": 0.12, "RPBE": 0.33, "r²SCAN+rVV10 on a finer k-mesh": 0.14, "r²SCAN+rVV10 in VASP": 0.14}, "agreement": "The slab's 3 methods with dispersion span 0.03 eV, or 21% of r²SCAN+rVV10's value.", "zero_point_term_to_add_eV": {"r²SCAN+rVV10": -0.01}}, {"quantity": "saddle's energy from the gas", "definition": "The energy of the saddle less that of the reactants apart. It's negative where the saddle lies below the gas's level.", "eV": {"r²SCAN+rVV10": -0.07, "HSE06-D3(BJ)": -0.22, "rev-vdW-DF2": -0.11, "RPBE": 0.47, "r²SCAN+rVV10 on a finer k-mesh": -0.07, "r²SCAN+rVV10 in VASP": -0.08}, "agreement": "The slab's 3 methods with dispersion agree on the sign, and span 0.15 eV. RPBE, without dispersion, has the opposite sign to r²SCAN+rVV10.", "zero_point_term_to_add_eV": {"r²SCAN+rVV10": 0.01}}, {"quantity": "reverse barrier", "definition": "The energy of the saddle less that of the path's end.", "eV": {"r²SCAN+rVV10": 3.2, "HSE06-D3(BJ)": 3.46, "rev-vdW-DF2": 3.13, "RPBE": 2.94, "r²SCAN+rVV10 on a finer k-mesh": 3.2, "r²SCAN+rVV10 in VASP": 3.2}, "agreement": "The slab's 3 methods with dispersion span 0.33 eV, or 10% of r²SCAN+rVV10's value.", "zero_point_term_to_add_eV": {"r²SCAN+rVV10": -0.14}}, {"quantity": "largest rise", "definition": "Each method's own largest rise from one state to a later one, between the reactants and the products, among the states that it calculated. In r²SCAN+rVV10 it's from the path's start to the saddle.", "eV": {"r²SCAN+rVV10": 0.14, "HSE06-D3(BJ)": 0.11, "rev-vdW-DF2": 0.12, "RPBE": 0.47, "r²SCAN+rVV10 on a finer k-mesh": 0.14, "r²SCAN+rVV10 in VASP": 0.14}, "agreement": "The slab's 3 methods with dispersion span 0.03 eV, or 21% of r²SCAN+rVV10's value.", "zero_point_term_to_add_eV": {"r²SCAN+rVV10": -0.01}}, {"quantity": "adsorption energy", "definition": "The energy of the path's start less that of the reactants apart. It's negative where the gas binds, before it reacts. Only places near the reacting sites were searched.", "eV": {"r²SCAN+rVV10": -0.21, "HSE06-D3(BJ)": -0.33, "rev-vdW-DF2": -0.23, "RPBE": 0.13, "r²SCAN+rVV10 on a finer k-mesh": -0.21, "r²SCAN+rVV10 in VASP": -0.22}, "agreement": "The slab's 3 methods with dispersion agree on the sign, and span 0.12 eV, or 57% of r²SCAN+rVV10's value. RPBE, without dispersion, has the opposite sign to r²SCAN+rVV10.", "zero_point_term_to_add_eV": {"r²SCAN+rVV10": 0.02}}, {"quantity": "reaction energy", "definition": "The energy of the path's end less that of the reactants apart. It's negative where the step releases energy. The product is the minimum in which this path ends, and may not be the lowest.", "eV": {"r²SCAN+rVV10": -3.27, "HSE06-D3(BJ)": -3.68, "rev-vdW-DF2": -3.24, "RPBE": -2.48, "r²SCAN+rVV10 on a finer k-mesh": -3.27, "r²SCAN+rVV10 in VASP": -3.28}, "agreement": "The slab's 3 methods with dispersion agree on the sign, and span 0.44 eV, or 13% of r²SCAN+rVV10's value. RPBE, without dispersion, has the same sign as r²SCAN+rVV10.", "zero_point_term_to_add_eV": {"r²SCAN+rVV10": 0.15}}], "rate_constants": {"about": "log₁₀ of rates in s⁻¹ over one saddle at one site, by harmonic transition-state theory. Each takes its method's energies, and r²SCAN+rVV10's quantum vibrations of the atoms that the zero-point terms cover, with those under 50 cm⁻¹ raised to that. The spread is that of the methods with dispersion. It isn't the whole error, since tunnelling, other paths, anharmonic motion and the other atoms' entropy are left out. None is given where a barrier is too low for the theory, or from a molecule that the method binds by under 3kT. They haven't been checked against measurements, and aren't rates of growth or etching.", "tables": [{"of": "From the gas over the saddle. It's for a free site and an ideal gas at 1 Torr, and holds while adsorbed molecules mostly desorb again. None is given where they would mostly fill the site.", "rates": [{"celsius": 1100, "log10_per_second": {"r²SCAN+rVV10": 3.8, "HSE06-D3(BJ)": 4.3, "rev-vdW-DF2": 3.9, "RPBE": 1.8}, "spread_in_decades": 0.5}, {"celsius": 1350, "log10_per_second": {"r²SCAN+rVV10": 3.9, "HSE06-D3(BJ)": 4.4, "rev-vdW-DF2": 4.0, "RPBE": 2.2}, "spread_in_decades": 0.5}, {"celsius": 1600, "log10_per_second": {"r²SCAN+rVV10": 4.0, "HSE06-D3(BJ)": 4.4, "rev-vdW-DF2": 4.1, "RPBE": 2.5}, "spread_in_decades": 0.4}]}, {"of": "Backwards from the path's end over the saddle.", "rates": [{"celsius": 1100, "log10_per_second": {"r²SCAN+rVV10": 3.1, "HSE06-D3(BJ)": 2.2, "rev-vdW-DF2": 3.3, "RPBE": 4.0}, "spread_in_decades": 1.1}, {"celsius": 1350, "log10_per_second": {"r²SCAN+rVV10": 4.9, "HSE06-D3(BJ)": 4.1, "rev-vdW-DF2": 5.1, "RPBE": 5.7}, "spread_in_decades": 1.0}, {"celsius": 1600, "log10_per_second": {"r²SCAN+rVV10": 6.2, "HSE06-D3(BJ)": 5.5, "rev-vdW-DF2": 6.4, "RPBE": 6.9}, "spread_in_decades": 0.9}]}]}, "notes": ["In the potential, 5 of the 5 paths that were found reached the product with no saddle."], "states": {"about": "All of these are r²SCAN+rVV10's, unless a key names another method. An atom's number is its place in the cell, and a bonded neighbour is any atom within about 1.3 times the sum of the covalent radii, which at a saddle can be a mere contact. Energies count from the surface before the step, with any arriving gas far away. An imaginary wavenumber is from DFT's curvature along a direction that the optimiser's model gave, so its size is a lower limit. Stiff vibrations are the harmonic ones above 1300 cm⁻¹, of the atoms around the reacting bonds alone. Bader's charges are left out where their basins were doubtful, and on a slab with covalent bonds between like atoms, where their signs can mislead. Löwdin's are on another scale, and are too positive by the electrons that their orbitals miss, as their mean shows. Atoms' moments are Hirshfeld's. A slab's gap and edges are those of the whole thin slab at its k-points, surface states and underside included, so they aren't the material's own. Those points omit Γ, so they can overstate even the slab's gap, and serve only to compare states. Where a molecule has no bound empty level, its LUMO is a state of its box. The dipole is the whole cell's, and is positive where its positive end is on top.", "in_order": [{"state": "the surface before the step", "is": "a minimum", "stiff_vibrations_per_cm": [2176, 2184], "bonded_neighbours_Å": {"C30": "Si46 1.84, Si14 1.84, Si15 1.85", "Si50": "C82 1.88, C86 1.88, C85 1.88"}, "loewdin_charges_e": {"C30": -0.8, "Si50": 0.83, "mean of all atoms": 0.04}, "moments_muB": {"cell": 0.0, "C30": 0.57, "Si50": -0.55}, "gap_eV": {"r²SCAN+rVV10": 1.09, "HSE06-D3(BJ)": 1.58}, "band_edges_from_the_vacuum_eV": {"r²SCAN+rVV10": {"highest_filled": -5.36, "lowest_empty": -4.27}, "HSE06-D3(BJ)": {"highest_filled": -5.56, "lowest_empty": -3.98}}, "dipole_e_Å": -2.43}, {"state": "the arriving gas", "is": "a molecule of SiH₄", "lengths_Å": {"Si223–H224": 1.48}, "stiff_vibrations_per_cm": [2237, 2242, 2243, 2244], "bonded_neighbours_Å": {"Si223": "H226 1.48, H225 1.48, H224 1.48, H227 1.48", "H224": "Si223 1.48"}, "loewdin_charges_e": {"Si223": 0.56, "H224": -0.08, "mean of all atoms": 0.05}, "homo_lumo_gap_eV": {"r²SCAN+rVV10": 8.81, "HSE06-D3(BJ)": 9.0}}, {"state": "the path's start", "is": "a minimum", "energy_eV": -0.21, "lengths_Å": {"Si223–C30": 3.78, "H224–Si50": 3.47, "Si223–H224": 1.48}, "stiff_vibrations_per_cm": [2177, 2185, 2223, 2231, 2233, 2238], "bonded_neighbours_Å": {"C30": "Si46 1.84, Si14 1.84, Si15 1.85", "Si50": "C82 1.88, C86 1.88, C85 1.88", "Si223": "H224 1.48, H227 1.48, H226 1.48, H225 1.48", "H224": "Si223 1.48"}, "loewdin_charges_e": {"C30": -0.8, "Si50": 0.84, "Si223": 0.55, "H224": -0.09, "mean of all atoms": 0.04}, "moments_muB": {"cell": 0.0, "C30": 0.56, "Si50": -0.53}, "gap_eV": {"r²SCAN+rVV10": 1.02, "HSE06-D3(BJ)": 1.52}, "dipole_e_Å": -2.41}, {"state": "the saddle", "is": "a saddle", "energy_eV": -0.07, "lengths_Å": {"Si223–C30": 3.15, "H224–Si50": 2.35, "Si223–H224": 1.52}, "angles_deg": {"H224–Si223–C30": 58, "Si223–H224–Si50": 167}, "imaginary_wavenumber_per_cm": 141, "stiff_vibrations_per_cm": [1779, 2175, 2183, 2212, 2224, 2234], "bonded_neighbours_Å": {"C30": "Si15 1.84, Si14 1.84, Si46 1.85", "Si50": "C85 1.88, C86 1.88, C82 1.88", "Si223": "H227 1.48, H226 1.48, H225 1.48, H224 1.52", "H224": "Si223 1.52"}, "loewdin_charges_e": {"C30": -0.81, "Si50": 0.85, "Si223": 0.53, "H224": -0.11, "mean of all atoms": 0.04}, "moments_muB": {"cell": 0.0, "C30": 0.53, "Si50": -0.47}, "gap_eV": {"r²SCAN+rVV10": 0.62, "HSE06-D3(BJ)": 1.07}, "dipole_e_Å": -2.4}, {"state": "the path's end", "is": "a minimum", "energy_eV": -3.27, "lengths_Å": {"Si223–C30": 1.91, "H224–Si50": 1.48, "Si223–H224": 2.7}, "stiff_vibrations_per_cm": [2173, 2184, 2202, 2204, 2222, 2294], "bonded_neighbours_Å": {"C30": "Si14 1.90, Si15 1.90, Si223 1.91, Si46 1.92", "Si50": "H224 1.48, C85 1.87, C82 1.88, C86 1.89", "Si223": "H225 1.47, H227 1.49, H226 1.49, C30 1.91", "H224": "Si50 1.48"}, "loewdin_charges_e": {"C30": -1.0, "Si50": 0.97, "Si223": 0.68, "H224": -0.12, "mean of all atoms": 0.04}, "gap_eV": {"r²SCAN+rVV10": 3.35, "HSE06-D3(BJ)": 3.97}, "dipole_e_Å": -2.43}]}, "structures": {"about": "Positions in Å of the reacting groups and the atoms that hold them, with the vacuum along +z. The slab is periodic in its plane, so two bonded atoms may be printed a cell apart. The minima and saddles are r²SCAN+rVV10's.", "the path's start": "Si14 3.06 8.79 12.76; Si15 6.15 8.79 12.76; C30 4.60 9.53 12.06; Si46 4.61 9.75 10.24; Si50 3.08 12.41 10.19; C82 3.07 10.63 9.60; C85 1.54 13.32 9.61; C86 4.62 13.32 9.60; Si223 4.22 12.40 14.49; H224 4.00 13.38 13.39; H225 4.29 13.12 15.79; H226 3.10 11.44 14.53; H227 5.49 11.68 14.25", "the saddle": "Si14 3.07 8.76 12.76; Si15 6.16 8.78 12.77; C30 4.61 9.50 12.08; Si46 4.61 9.75 10.25; Si50 3.07 12.43 10.19; C82 3.07 10.64 9.61; C85 1.53 13.33 9.59; C86 4.62 13.32 9.60; Si223 4.27 12.09 13.83; H224 3.80 12.02 12.39; H225 4.22 13.53 14.19; H226 3.31 11.35 14.68; H227 5.65 11.59 14.05", "the path's end": "Si14 3.07 8.74 12.75; Si15 6.15 8.74 12.76; C30 4.61 9.70 12.21; Si46 4.61 9.78 10.29; Si50 3.06 12.43 10.20; C82 3.07 10.65 9.61; C85 1.53 13.33 9.58; C86 4.61 13.32 9.61; Si223 4.55 11.17 13.43; H224 2.96 12.47 11.68; H225 4.72 12.54 12.93; H226 3.24 11.15 14.13; H227 5.61 10.96 14.45"}, "run_times": ["relaxations with the learned potential PET-MAD and D3(BJ) (222 atoms): 46 s on 8 vCPUs (AMD EPYC).", "r²SCAN+rVV10 relaxation in our DFT code, with the learned potential PET-MAD choosing the steps, 4 runs (222 to 227 atoms): 60 to 838 s each on 16 vCPUs (AMD EPYC).", "r²SCAN+rVV10 single point in our DFT code, with a search for lower electronic states, 7 runs (222 to 227 atoms): 210 to 427 s each on 16 vCPUs (AMD EPYC, Intel Xeon).", "search for the step's paths with the learned potential PET-MAD and D3(BJ) (227 atoms): 4,140 s on 16 vCPUs (Intel Xeon).", "r²SCAN+rVV10 relaxation of a molecule in our DFT code, with the learned potential PET-MAD choosing the steps (5 atoms): 19 s on 8 vCPUs (AMD EPYC).", "r²SCAN+rVV10 single point of a molecule in our DFT code, with a search for lower electronic states, 2 runs (5 atoms): 20 to 27 s each on 8 vCPUs (AMD EPYC).", "r²SCAN+rVV10 search for saddles and their ends in our DFT code, with the learned potential PET-MAD choosing the steps (227 atoms): 5,606 s on 16 vCPUs (AMD EPYC).", "rev-vdW-DF2 single point of a molecule in our DFT code, with a search for lower electronic states (5 atoms): 10 s on 8 vCPUs (AMD EPYC).", "RPBE single point of a molecule in our DFT code, with a search for lower electronic states (5 atoms): 6 s on 8 vCPUs (AMD EPYC).", "HSE06-D3(BJ) single point of a molecule in our DFT code, with a search for lower electronic states (5 atoms): 15 s on 8 vCPUs (AMD EPYC).", "rev-vdW-DF2 single point in our DFT code, with a search for lower electronic states (222 atoms): 191 s on 16 vCPUs (AMD EPYC).", "RPBE single point in our DFT code, with a search for lower electronic states (222 atoms): 183 s on 16 vCPUs (AMD EPYC).", "HSE06-D3(BJ) single point in our DFT code, with a search for lower electronic states (222 atoms): 29 s on one H200.", "r²SCAN+rVV10 single point in our DFT code, with a search for lower electronic states (222 atoms): 513 s on 60 vCPUs (Intel Xeon).", "rev-vdW-DF2 single points on 3 structures in our DFT code, with a search for lower electronic states (227 atoms): 672 s on 16 vCPUs (AMD EPYC).", "RPBE single points on 3 structures in our DFT code, with a search for lower electronic states (227 atoms): 605 s on 16 vCPUs (AMD EPYC).", "HSE06-D3(BJ) single points on 3 structures in our DFT code, with a search for lower electronic states (227 atoms): 72 s on one H200.", "r²SCAN+rVV10 single points on 3 structures in our DFT code, with a search for lower electronic states (227 atoms): 1,356 s on 60 vCPUs (Intel Xeon).", "r²SCAN+rVV10 force constants by finite differences in our DFT code, 4 runs (222 to 227 atoms): 1,639 to 6,578 s each on 16 vCPUs (AMD EPYC).", "r²SCAN+rVV10 force constants by finite differences in our DFT code (5 atoms): 48 s on 8 vCPUs (AMD EPYC)."]}